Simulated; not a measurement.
{"formula": "AgGaS2", "space_group": "I-42d", "property": "infrared spectrum", "method": {"name": "r²SCAN, from the harmonic vibrations at Γ and the Born charges", "program": "dft", "known_error": "In our tests of r²SCAN on 200 measured infrared and Raman lines of 41 crystals, half of the frequencies were within 1.6% and nine in ten within 7%, soft ones worst, but no intensity was compared with a measurement."}, "notes": ["By symmetry, the optical modes are A1 + 3B1, seen in Raman spectra alone; 3B2 + 6E, seen in both Raman and infrared spectra; and 2A2, seen in neither.", "The lines are at their harmonic, transverse frequencies. Stability away from Γ wasn't calculated. Only some are described one by one, mostly the strongest. Intensities are areas, averaged over directions and for a mole of the formula as it's written. A relative one has the largest as 100. Brackets give the direction of the field that is absorbed. Only the main shares of the kinetic energy are given. A line with no motion named may still stretch bonds.", "The remaining notes are on the crystal's structure and ground state.", "r²SCAN puts Cu's and Ag's filled d levels too high, so such a compound's gap is typically 0.6 to 1.1 eV too narrow, and can close."], "values": {"infrared_active_lines": 9, "strongest_line_cm-1": 314, "its_intensity_km_per_mol": 480, "total_intensity_km_per_mol": 1097, "highest_polar_longitudinal_frequency_cm-1": 389, "lines": [{"frequency_cm-1": 35, "symmetry": "E (⊥ c)", "relative_intensity": 0, "raman_active": true, "kinetic_energy": "Ag 82%"}, {"frequency_cm-1": 157, "symmetry": "E (⊥ c)", "relative_intensity": 4, "raman_active": true, "kinetic_energy": "Ga 64%, S 19%, Ag 17%"}, {"frequency_cm-1": 205, "symmetry": "B2 (∥ c)", "relative_intensity": 30, "raman_active": true, "kinetic_energy": "S 80%"}, {"frequency_cm-1": 218, "symmetry": "E (⊥ c)", "relative_intensity": 17, "raman_active": true, "kinetic_energy": "S 85%"}, {"frequency_cm-1": 314, "symmetry": "E (⊥ c)", "relative_intensity": 100, "raman_active": true, "kinetic_energy": "S 60%, Ga 40%", "motion": "stretches Ga–S"}, {"frequency_cm-1": 356, "symmetry": "B2 (∥ c)", "relative_intensity": 47, "raman_active": true, "kinetic_energy": "S 82%, Ga 18%", "motion": "stretches Ga–S"}, {"frequency_cm-1": 359, "symmetry": "E (⊥ c)", "relative_intensity": 30, "raman_active": true, "kinetic_energy": "S 83%, Ga 17%", "motion": "stretches Ga–S"}], "all_absorbing_lines_cm-1": [35, 64, 97, 157, 205, 218, 314, 356, 359], "their_relative_intensities": [0, 0, 1, 4, 30, 17, 100, 47, 30]}, "structure": {"cell": {"a": 5.756, "c": 10.392}, "sites": [["Ag", "4a", 0, 0, 0], ["Ga", "4b", 0, 0, 0.5], ["S", "8d", 0.2893, 0.25, 0.125]], "relaxed_in": "r²SCAN", "starting_structure": "a calculated one from the Materials Project"}, "measured": ["The measured highest zone-centre phonon that isn't an LO mode is 368 cm⁻¹, a transverse E mode (quoted by Yang et al., Materials, 2018).", "A measured frequency includes anharmonicity, which a harmonic one leaves out, and a mode that the measurement doesn't see can lie higher."], "ground_state": {"method": "r²SCAN", "program": "dft", "energy_above_hull_meV_per_atom": 0, "magnetic_order": "none"}, "notes_on_the_results": {"notes": ["The Born charges, as means over directions and each element's atoms, are 1.05 for Ag, 2.77 for Ga and −1.91 for S.", "The remaining notes are on the crystal's structure and ground state.", "The crystal's relaxation began in space group Cc with 8 atoms in the primitive cell, and ended within 0.03 Å of the higher symmetry of space group I-42d."]}, "run_times": {"this_property": ["r²SCAN DFPT Γ-point phonons, permittivity and Born charges with their ground state (8 atoms, 100 k-points, 8×8×8 k-mesh for the field's response in a reduced basis): 4.9 min on 16 vCPUs (AMD EPYC)."]}}